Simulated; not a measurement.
{"property": "hyperfine couplings of a paramagnetic defect, as ESR and ENDOR would see them", "host": "polar orthorhombic HfO₂", "formula": "HfO2", "defect": "an interstitial O next to an interstitial O", "symbol": "O_i–O_i", "charge": 1, "spin_S": "1/2", "method": "Every coupling is calculated by DFT, and not measured, in the plane-wave PAW program VASP 6.6.1 (a patched build), with the tensors as in Szász, Hornos, Marsman and Gali (Phys. Rev. B 88, 075202). Each is under its method's name: the screened hybrid HSE06; DD-PBE0, an unscreened hybrid with a share of 1/ε∞ = 0.212 of exact exchange (with ε∞ from r²SCAN in our DFT code); the meta-GGA r²SCAN; or the GGA PBEsol. With less exact exchange a trapped carrier tends to spread further. The cell has 144 sites, on r²SCAN's lattice from our DFT code, with the Γ point alone, a cutoff of 400 eV and the PAW files Hf_sv and O. The starting structure and the spin came from an earlier search over sites, shapes and spins, in r²SCAN and HSE06 in our DFT code. HSE06 relaxed it at that spin, aiming at forces under 0.05 eV/Å. Each method was then made self-consistent at that one structure and spin, from HSE06's orbitals. The contact term includes VASP's perturbative term for the core's polarisation at O, which VASP finds with a GGA's potential in every method. It leaves out the frozen core's polarisation at Hf. No quadrupole coupling is given for Hf, as the field gradient there depends too much on the PAW file or on spin–orbit coupling. The calculation is scalar-relativistic, with no spin–orbit coupling, and so has no g shift and no orbital term. It has no vibrations either. Nuclear spins, moments and abundances are from EasySpin's table, after Stone (IAEA INDC(NDS)-0658 and 0650).", "lab_check": "For nuclei other than transition-metal guests' own, the method passed its check against 73 measured couplings of 45 centres: HSE06's median error in a coupling's size was 7%, with 65 within 30%. DD-PBE0's was 7%, r²SCAN's 10% and PBEsol's 19%. HSE06's median error in 16 measured quadrupole couplings' sizes was 8%, and 58 of 71 centres had the point group of their source's model. Signs weren't checked, and many of the measured values were read from abstracts or from others' tables. Another 8 measured centres have no finished calculation.", "known_error": "In tests in HSE06 on a few centres, the largest coupling of the atom with the most spin changed by up to 7% in a cell twice as large (5 centres, in SiC, AlN, Si₃N₄ and HfO₂), by up to 3% with a higher cutoff and finer grids (9 centres), and by under 1% when relaxed further (10). In the first two of those tests, weaker couplings changed by up to 11% and 6%. All of those were at the Γ point. For five more centres in smaller cells of InGaZnO₄, In₂O₃ and ZnO, three of them at a mean-value point, the higher cutoff and finer grids changed none by over 4%. In narrower gaps the spin reaches further, and the errors are larger: for Se⁺ in Si, in PBEsol, 512 sites on a mesh changed the nearest Si's coupling by about 20%, and a weaker one by over a factor of two. Each PAW file was tested on a few small radicals or free ions, against all-electron X2C in PySCF in the same functional, with the coupling's operator by our own code. Each isotope below has VASP's error in a for the worst test with s-like spin, and for the worst with pure p or d spin, whose a comes from polarisation alone, where there was such a test. Those errors are percentages of the all-electron HSE06 value, and a positive one lies on the side away from zero. With p or d spin, much of r²SCAN's and PBEsol's difference from HSE06 in a is this error in the core's treatment, so b and the atoms' spins compare the functionals more fairly. The field gradients weren't tested in that way. Quadrupole couplings of B, Zn, Ga, Ge and In may be somewhat off. Searching 61 defects again, with three times the random moves, found a lower state at 7 of their 183 stable charges (4%).", "definitions": "Couplings are for H = S·A·I, with the state's whole spin S, and include the sign of the isotope's magnetic moment. The isotropic part a is the contact term. The axial part b is half of the dipolar principal value of largest size, so an axial tensor has a + 2b along its axis and a − b across it. At g = 2, 28.0 MHz splits a line by 1 mT. Vzz is the electric field gradient's principal value of largest size, and η is |Vxx − Vyy|/|Vzz|. In the methods other than HSE06, b and Vzz are from the principal values whose axes lie nearest to HSE06's. An atom's spin is the net spin, in electrons, of all the space that is nearer to it than to any other atom, so a vacancy's is shared among its neighbours. The parts by angular momentum are those within its PAW sphere, which misses much of a diffuse orbital and can take in some of a neighbour's. Places are in Å from the defect's middle. They and the axes are in the Cartesian frame of the primitive cell below. A small v is a vacancy.", "notes": ["In the search this charge was never the lowest, at any Fermi level in the gap, so it would be seen only out of equilibrium, as after light or irradiation.", "In the search for starts this host's cell held electrons even around isovalent Zr, so a weakly held electron may be partly the host's own."], "structure_in_HSE06": {"in_words": "One O lies 0.73 Å from a 3-fold site of O, with 1 O at 1.32 Å and 3 Hf at 2.15 to 2.80 Å. One O lies 0.79 Å from a 3-fold site of O, with 1 O at 1.43 Å and 2 Hf at 2.07 to 2.11 Å. Those two atoms are 2.57 Å apart. Of the host's other atoms, these have drawn together: Hf–O from 3.42 to 2.73 Å. Of the host's other atoms, these have drawn apart: Hf–O from 2.14 to 2.97 Å and Hf–O from 2.14 to 3.01 Å.", "atoms_as_element_x_y_z_spin": ["O 1.11 0.33 0.63 0.32", "O -1.10 0.04 -0.67 0.02", "O 1.44 0.02 -0.61 0.52", "O -1.45 -0.39 0.65 0.03", "Hf -0.89 -1.42 -2.12 0.00", "Hf -0.71 1.55 0.76 0.00", "Hf 2.12 -1.56 0.72 -0.01", "O -0.16 0.48 2.69 0.00", "O 0.03 0.30 -2.82 0.02", "O 2.55 -0.43 2.53 0.02", "O -2.23 2.38 -0.61 0.00", "O -2.67 -0.37 -2.73 0.00", "O 0.48 2.57 -0.71 0.00", "O 0.59 2.76 1.87 0.00", "O -2.18 -2.54 -0.69 0.00", "Hf 1.66 1.32 3.19 0.00", "O 0.43 -2.34 -0.68 0.01", "O 3.78 -0.41 -0.03 0.05"]}, "spin_on_all_atoms_by_element": {"HSE06": {"Hf": -0.01, "O": 1.01}, "DD-PBE0": {"Hf": -0.01, "O": 1.01}, "r²SCAN": {"Hf": -0.01, "O": 1.01}, "PBEsol": {"Hf": 0.0, "O": 1.0}}, "isotopes": {"¹⁷O": {"I": "5/2", "γ/2π_MHz/T": -5.774, "Q_barn": -0.0256, "natural_abundance_percent": 0.038, "tests_on_radicals": {"with s-like spin": {"all_electron_a_in_HSE06_MHz": -275, "VASP's_error_percent": {"HSE06": 3, "r²SCAN": 15, "PBEsol": 6}}, "with pure p spin": {"all_electron_a_in_HSE06_MHz": -58.8, "VASP's_error_percent": {"HSE06": 5, "r²SCAN": 69, "PBEsol": 19}}, "VASP's_error_in_b_in_HSE06_percent": 2}}, "¹⁷⁷Hf": {"I": "7/2", "γ/2π_MHz/T": 1.728, "Q_barn": 3.37, "natural_abundance_percent": 18.6, "tests_on_radicals": {"with pure d spin": "none", "with s-like spin": {"all_electron_a_in_HSE06_MHz": 511, "VASP's_error_percent": {"HSE06": 10, "r²SCAN": 10, "PBEsol": 12}}, "VASP's_error_in_b_in_HSE06_percent": -7}}}, "about_the_shells": "No symmetry was imposed on the runs. The approximate point group has those of the crystal's operations that keep the nearby atoms within 0.07 Å (0.2 Å in a flexible network, if its bonds match), and the main spins and their couplings within 15%, in HSE06 or on a mesh if one was run. Spins and tensors are averaged over it, since the supercell and its k-point often have less symmetry than the defect. Where they split like nuclei by more than that, the group found is too low. A shell is the nuclei of one element that lie about as far from the defect's middle and whose principal values match within about 5% of the largest, by symmetry or by chance. Its values are their mean, and its place, neighbours and axis are those of one of them. Only the defect's own atoms, those with the most spin and the most strongly coupled are given, and none that lies nearly as close to the defect's image in the next cell. The values are for one frozen structure, whose spin can be gathered on fewer atoms than ESR finds. A real centre that hops or tunnels between like distortions shows their average, and one on another of the host's sites may differ.", "approximate_point_group": "C1", "shells": [{"nucleus": "¹⁷O", "count": 1, "role": "the defect's own and the one with the most spin in HSE06", "place_Å": "1.44 0.02 -0.61", "neighbours": "1 O at 1.32 Å and 2 Hf at 2.15 to 2.18 Å", "spin_on_each_atom": {"HSE06": 0.521, "DD-PBE0": 0.508, "r²SCAN": 0.455, "PBEsol": 0.401}, "spin_in_its_sphere_in_HSE06": {"s": 0.009, "p": 0.453}, "isotropic_a_MHz": {"HSE06": -48.3, "DD-PBE0": -43.4, "r²SCAN": -64.4, "PBEsol": -19.9}, "core's_part_of_a_in_HSE06_MHz": 79.7, "axial_b_MHz": {"HSE06": -94.7, "DD-PBE0": -92.5, "r²SCAN": -83.3, "PBEsol": -71.3}, "principal_values_in_HSE06_MHz": [-238, 47.5, 45.3], "axis_of_b_in_HSE06": "0.93 0.31 0.19", "quadrupole_coupling_eQVzz/h_MHz": {"HSE06": 13.0, "DD-PBE0": 12.8, "r²SCAN": 11.9, "PBEsol": 10.5}, "η_in_HSE06": 0.97}, {"nucleus": "¹⁷O", "count": 1, "role": "the defect's own", "place_Å": "1.11 0.33 0.63", "from_the_nearest_atom_with_the_most_spin_Å": 1.32, "neighbours": "1 O at 1.32 Å and 3 Hf at 2.15 to 2.80 Å", "spin_on_each_atom": {"HSE06": 0.319, "DD-PBE0": 0.312, "r²SCAN": 0.269, "PBEsol": 0.243}, "spin_in_its_sphere_in_HSE06": {"s": 0.005, "p": 0.266}, "isotropic_a_MHz": {"HSE06": -30.5, "DD-PBE0": -27.2, "r²SCAN": -36.1, "PBEsol": -11.6}, "core's_part_of_a_in_HSE06_MHz": 47.4, "axial_b_MHz": {"HSE06": -59.0, "DD-PBE0": -57.5, "r²SCAN": -49.4, "PBEsol": -42.4}, "principal_values_in_HSE06_MHz": [-149, 30.7, 26.3], "axis_of_b_in_HSE06": "0.90 0.40 0.16", "quadrupole_coupling_eQVzz/h_MHz": {"HSE06": -15.0, "DD-PBE0": -15.0, "r²SCAN": -15.2, "PBEsol": -14.5}, "η_in_HSE06": 0.53}, {"nucleus": "¹⁷O", "count": 1, "role": "the defect's own", "place_Å": "-1.45 -0.39 0.65", "from_the_nearest_atom_with_the_most_spin_Å": 3.19, "neighbours": "1 O at 1.43 Å and 3 Hf at 2.08 to 2.73 Å", "spin_on_each_atom": {"HSE06": 0.028, "DD-PBE0": 0.032, "r²SCAN": 0.057, "PBEsol": 0.076}, "spin_in_its_sphere_in_HSE06": {"s": 0.001, "p": 0.025}, "isotropic_a_MHz": {"HSE06": -4.1, "DD-PBE0": -4.05, "r²SCAN": -7.88, "PBEsol": -4.14}, "core's_part_of_a_in_HSE06_MHz": 4.5, "axial_b_MHz": {"HSE06": -5.55, "DD-PBE0": -6.25, "r²SCAN": -10.6, "PBEsol": -13.2}, "principal_values_in_HSE06_MHz": [-15.2, 1.51, 1.4], "axis_of_b_in_HSE06": "0.97 -0.22 0.09", "quadrupole_coupling_eQVzz/h_MHz": {"HSE06": -17.3, "DD-PBE0": -17.2, "r²SCAN": -16.9, "PBEsol": -15.9}, "η_in_HSE06": 0.21}, {"nucleus": "¹⁷O", "count": 1, "role": "the defect's own", "place_Å": "-1.10 0.04 -0.67", "from_the_nearest_atom_with_the_most_spin_Å": 2.54, "neighbours": "1 O at 1.43 Å and 2 Hf at 2.07 to 2.11 Å", "spin_on_each_atom": {"HSE06": 0.016, "DD-PBE0": 0.02, "r²SCAN": 0.044, "PBEsol": 0.062}, "spin_in_its_sphere_in_HSE06": {"p": 0.016}, "isotropic_a_MHz": {"HSE06": -0.22, "DD-PBE0": -0.34, "r²SCAN": -4.09, "PBEsol": -1.99}, "core's_part_of_a_in_HSE06_MHz": 2.88, "axial_b_MHz": {"HSE06": -4.02, "DD-PBE0": -4.65, "r²SCAN": -8.86, "PBEsol": -11.4}, "principal_values_in_HSE06_MHz": [-8.25, 4.05, 3.56], "axis_of_b_in_HSE06": "0.97 -0.24 -0.01", "quadrupole_coupling_eQVzz/h_MHz": {"HSE06": -17.9, "DD-PBE0": -17.8, "r²SCAN": -17.6, "PBEsol": -16.6}, "η_in_HSE06": 0.31}, {"nucleus": "¹⁷O", "count": 1, "place_Å": "3.78 -0.41 -0.03", "from_the_nearest_atom_with_the_most_spin_Å": 2.44, "neighbours": "3 Hf at 2.04 to 2.18 Å", "spin_on_each_atom": {"HSE06": 0.05, "DD-PBE0": 0.054, "r²SCAN": 0.071, "PBEsol": 0.075}, "spin_in_its_sphere_in_HSE06": {"s": 0.001, "p": 0.045}, "isotropic_a_MHz": {"HSE06": -6.21, "DD-PBE0": -5.87, "r²SCAN": -9.83, "PBEsol": -4.55}, "core's_part_of_a_in_HSE06_MHz": 7.3, "axial_b_MHz": {"HSE06": -8.92, "DD-PBE0": -9.46, "r²SCAN": -11.9, "PBEsol": -11.8}, "principal_values_in_HSE06_MHz": [-24.1, 2.88, 2.54], "axis_of_b_in_HSE06": "0.87 -0.28 0.40", "quadrupole_coupling_eQVzz/h_MHz": {"HSE06": 1.41, "DD-PBE0": 1.33, "r²SCAN": 1.13, "PBEsol": 1.05}, "η_in_HSE06": 0.79}, {"nucleus": "¹⁷O", "count": 1, "place_Å": "0.03 0.30 -2.82", "from_the_nearest_atom_with_the_most_spin_Å": 2.63, "neighbours": "3 Hf at 2.07 to 2.16 Å", "spin_on_each_atom": {"HSE06": 0.018, "DD-PBE0": 0.019, "r²SCAN": 0.019, "PBEsol": 0.018}, "spin_in_its_sphere_in_HSE06": {"s": 0.001, "p": 0.016}, "isotropic_a_MHz": {"HSE06": -5.22, "DD-PBE0": -5.0, "r²SCAN": -5.1, "PBEsol": -3.67}, "core's_part_of_a_in_HSE06_MHz": 2.62, "axial_b_MHz": {"HSE06": -3.43, "DD-PBE0": -3.47, "r²SCAN": -3.41, "PBEsol": -3.07}, "principal_values_in_HSE06_MHz": [-12.1, -1.83, -1.75], "axis_of_b_in_HSE06": "0.54 -0.04 0.84", "quadrupole_coupling_eQVzz/h_MHz": {"HSE06": 2.3, "DD-PBE0": 2.25, "r²SCAN": 2.05, "PBEsol": 1.82}, "η_in_HSE06": 0.3}, {"nucleus": "¹⁷⁷Hf", "count": 1, "place_Å": "-0.71 1.55 0.76", "from_the_nearest_atom_with_the_most_spin_Å": 2.97, "neighbours": "8 O at 1.99 to 2.28 Å", "spin_on_each_atom": {"HSE06": 0.001, "DD-PBE0": 0.001, "r²SCAN": 0.0, "PBEsol": 0.001}, "spin_in_its_sphere_in_HSE06": {"p": 0.001, "d": -0.001}, "isotropic_a_MHz": {"HSE06": 8.47, "DD-PBE0": 8.87, "r²SCAN": 9.38, "PBEsol": 11.3}, "axial_b_MHz": {"HSE06": 1.79, "DD-PBE0": 1.81, "r²SCAN": 1.72, "PBEsol": 1.78}, "principal_values_in_HSE06_MHz": [12.0, 6.84, 6.52], "axis_of_b_in_HSE06": "0.77 -0.61 -0.21"}, {"nucleus": "¹⁷O", "count": 1, "place_Å": "2.55 -0.43 2.53", "from_the_nearest_atom_with_the_most_spin_Å": 3.36, "neighbours": "3 Hf at 2.06 to 2.18 Å", "spin_on_each_atom": {"HSE06": 0.019, "DD-PBE0": 0.02, "r²SCAN": 0.023, "PBEsol": 0.025}, "spin_in_its_sphere_in_HSE06": {"s": 0.001, "p": 0.016}, "isotropic_a_MHz": {"HSE06": -3.8, "DD-PBE0": -3.67, "r²SCAN": -4.73, "PBEsol": -2.93}, "core's_part_of_a_in_HSE06_MHz": 2.67, "axial_b_MHz": {"HSE06": -3.43, "DD-PBE0": -3.59, "r²SCAN": -4.08, "PBEsol": -4.06}, "principal_values_in_HSE06_MHz": [-10.7, -0.39, -0.34], "axis_of_b_in_HSE06": "0.37 -0.39 0.84", "quadrupole_coupling_eQVzz/h_MHz": {"HSE06": 1.69, "DD-PBE0": 1.66, "r²SCAN": 1.56, "PBEsol": 1.46}, "η_in_HSE06": 0.89}], "agreement_between_methods": {"about": "Each is against HSE06. The overlap is 1 − Σ|s − s′|/Σ(|s| + |s′|) over all atoms, and is 1 where their spins are the same. The counts and the mean are over the shells above that have a principal value of 5 MHz or more in HSE06, and the mean is of the changes' sizes, in the principal value whose axis lies nearest to that of HSE06's largest. DD-PBE0 has nearly HSE06's share of exact exchange in this host, so their agreement is little test.", "DD-PBE0": {"overlap_of_the_atoms'_spins": 0.98, "shells_with_the_same_sign_of_a": "8 of 8", "same_strongest_shell": true, "mean_change_in_the_largest_principal_value_percent": 5}, "r²SCAN": {"overlap_of_the_atoms'_spins": 0.89, "shells_with_the_same_sign_of_a": "8 of 8", "same_strongest_shell": true, "mean_change_in_the_largest_principal_value_percent": 42}, "PBEsol": {"overlap_of_the_atoms'_spins": 0.81, "shells_with_the_same_sign_of_a": "8 of 8", "same_strongest_shell": true, "mean_change_in_the_largest_principal_value_percent": 54}}, "host_crystal": {"space_group": "Pca2_1", "primitive_cell_Å": ["0.0000 5.0301 0.0000", "0.0000 0.0000 5.0588", "5.2461 0.0000 0.0000"], "supercell_matrix": [[-2, 1, -1], [1, -2, -1], [-1, -2, 1]], "nearest_image_Å": 12.4}, "run_times": ["a rough start in PBEsol or PBEsol+U, an HSE06 relaxation, and the couplings in HSE06 and then in the three other methods, in VASP (146 atoms): 7,125 s on 16 vCPUs (Intel Xeon)."]}